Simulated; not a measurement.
{"formula": "SiC", "crystal": "4H-SiC", "space_group": "P6_3mc", "property": "how much a point defect lowers the lattice thermal conductivity", "of": {"defect": "Re on C's site", "site": "2a (0, 0, 0.1874)", "charge": 1, "unpaired_electrons": 2, "guest's_distance_from_that_site_in_r²SCAN_Å": 0.94, "masses_amu": {"Re": 186.2, "C": 12.0}, "1e20_per_cm3_as_percent_of_the_atoms": 0.1}, "series": ["Defects on C's site in 4H-SiC, at a charge of +1, as scatterers of heat", "Re on C's site in 4H-SiC, at each charge, as a scatterer of heat", "Re on C's site in different crystals, at a charge of +1, as a scatterer of heat"], "method": {"programs": "VASP 6.6.1 for the forces, phono3py 4.13 for three-phonon scattering and the Boltzmann equation, FourPhonon 1.3 for four-phonon scattering, and our own scripts for the sum over the three lowest branches, isotope scattering (by Tamura's formula), relaxations, force constants and T-matrix", "steps": ["The defect's spin and starting structure were taken from a separate search of ours in VASP, among several structures. By that search's energies in r²SCAN, set against HSE06's band edges, this is its stable charge for Fermi levels from 0.9 to 1.93 eV above the valence-band top, in a gap of 3.14 eV.", "It was relaxed in r²SCAN in supercells of 72 and 256 sites, and from r²SCAN's structure in HSE06 and in PBEsol in 72, each at that method's own lattice constants, in a uniform background charge, with its spin held. Since one k-point can distort a defect in the small supercell, r²SCAN relaxed it there with 3 symmetric ones, and the force that one alone then leaves was taken out of the other two methods' relaxations. Its distances and stretching constants are given for the large supercell in r²SCAN, and for the small one in the other two. ", "In each of those, force constants were calculated for the guest and its first neighbours, and for any far-moved or spin-bearing atoms and their neighbours, by moves of ±0.02 Å, with symmetry used for equivalent atoms. In r²SCAN's small supercell that was done for the nearest 21 atoms, out to about the second neighbours, and every method takes the outer ones' part from there. HSE06 and PBEsol take the change from the small supercell to the large one from r²SCAN. Further out, to about 8 Å, the change in the force constants comes from the defect's strain and the pure crystal's third-order constants.", "Each phonon's rate of scattering is the T-matrix's, which holds to all orders for one defect in an endless crystal (after Mingo and others, 2010). It's averaged over the defect's orientations, multiplied by the concentration, and added to the phonon's other rates. A rate that is given for a frequency is a weighted mean over the phonons within about 12% of it, each scaled to it as the fourth power (or within about 20% and as the square, for the pure crystal's). So near a sharp resonance it can be far from the rate at that very frequency. Mass and bonds interfere, so their separate parts don't add up to the whole. A resonance here is a frequency at which one scattering channel's phase shift rises through an odd multiple of π/2, where that channel scatters as strongly as it can. It may be sharp or very broad, and is counted only if the shift goes on by at least 0.1π before it falls back. The shifts are found with the crystal's spectrum smoothed over about 0.2% of its highest frequency, so a resonance that needs a sharper feature of that spectrum, such as a flat band's edge, isn't counted. In 200 tests on coarser grids of frequencies and wavevectors, 96% gave the same result within 3%. In the others the lowest resonance moved by up to 60%, or was found on only one grid.", "The pure crystal was relaxed in each method, at 0 K and with no thermal expansion. HSE06's was relaxed in r²SCAN with the hybrid's change in the forces and stress added, as found in a supercell of 72 atoms.", "Its harmonic force constants come from moving each atom by ±0.02 Å, in r²SCAN in a supercell of 256 atoms. HSE06's and PBEsol's are those, plus the method's own difference from r²SCAN in 72 atoms. Each supercell has one k-point, away from Γ, and a cutoff of 420 eV. The dipoles' long-range part has VASP's Born charges in PBEsol, and the electronic permittivity in r²SCAN from our DFT code. It's multiplied by 1.02 in HSE06 and 0.92 in PBEsol, as fitted to their distant force constants.", "Its third- and fourth-order constants were fitted to the forces in small, randomly shaken supercells, in r²SCAN and in PBEsol. HSE06 has no fit of its own. It takes r²SCAN's, with the third order multiplied by 1.03, the ratio of the two methods' cubic forces in one shaken supercell.", "The conductivity is the lattice's alone, with three-phonon, four-phonon and natural isotope scattering, and is a mean over directions unless one is named. Relaxation times were summed over a mesh of 3,703 wavevectors, except in the three lowest branches, which our own script summed over 6,000 distinct ones that crowd towards Γ. There the three- and four-phonon rates are interpolated, with the three-phonon ones near Γ calculated on meshes two and four times as fine. For longer waves than were calculated, both are taken to fall as the square of the frequency. What the full solution of the Boltzmann equation adds to the relaxation times' result was taken from a mesh of 1,125 wavevectors, and the tunnelling between branches was added."], "known_error": "This method missed our pass mark against measurements at 300 K. For 11 impurities that give few free carriers, r²SCAN's added thermal resistivity is typically off by a factor of 1.6, either way, where the mark was 1.5. The worst three are off by 2.5 to 3, and the conductivity itself typically by 22%. Of 21 pairs of their samples that differ clearly, 15 are in the right order. A twelfth impurity gave no result. It's much worse for dopants that give free carriers. For five in Si, 3C-SiC and GaN, the measured added resistivity is typically four times r²SCAN's, and can be far more, probably because the carriers' own scattering is left out. So these values aren't those of a crystal with that many free carriers. The change in the force constants is cut off beyond the nearest atoms, in every method alike. Against r²SCAN's own forces for a frozen sound wave, on ten dopants, that put the bonds' part of the scattering off by about 10% in the middle of the acoustic band, and by a typical factor of 1.5 (2.7 at worst) at the lowest frequencies tested, either way. Against published calculations of 12 defects, r²SCAN's added resistivity is within 40% for nine. For three shallow dopants it's about two to four times smaller than theirs, which we haven't explained."}, "results": {"r²SCAN": {"mean_conductivity_at_300_K_without_free_carriers_W_per_m_K": {"pure": 412, "1e17 per cm³": 405, "1e18 per cm³": 369, "1e19 per cm³": 258, "1e20 per cm³": 98.6, "1e21 per cm³": 25.3}, "defects_per_cm3_that_lower_it_by": {"a tenth": 9.2e+17, "half": 2.1e+19}, "with_1e20_defects_per_cm3": {"fall_at_300_K_percent": 76, "added_thermal_resistivity_at_300_K_m_K_per_kW": 7.7, "conductivity_at_300_K_with_part_of_the_scattering_W_per_m_K": {"the change of mass alone": 123, "the change of the bonds alone": 221}, "other_conductivities_W_per_m_K": {"across c, at 300 K": {"pure": 438, "with_defects": 101}, "along c, at 300 K": {"pure": 361, "with_defects": 93.0}, "at 200 K": {"pure": 898, "with_defects": 133}, "at 400 K": {"pure": 260, "with_defects": 82.3}, "at 600 K": {"pure": 150, "with_defects": 63.8}, "with boundaries that limit free paths to 20 nm, at 300 K": {"pure": 32.1, "with_defects": 21.8}, "with boundaries that limit free paths to 100 nm, at 300 K": {"pure": 93.8, "with_defects": 40.8}, "with boundaries that limit free paths to 1000 nm, at 300 K": {"pure": 233, "with_defects": 58.9}}, "below_which_half_of_the_heat_is_carried_by_relaxation_times_at_300_K": {"frequency_THz": {"pure": 5.1}, "free_path_nm": {"pure": 700}}, "mean_scattering_rates_of_phonons_at_300_K_per_ns": {"2 THz": {"by_the_defects": 6.3, "by_their_mass_alone": 4.5, "by_their_bonds_alone": 0.2, "in_the_pure_crystal": 1.9}, "3 THz": {"by_the_defects": 290, "by_their_mass_alone": 56, "by_their_bonds_alone": 1.0, "in_the_pure_crystal": 6.6}, "4 THz": {"by_the_defects": 490, "by_their_mass_alone": 740, "by_their_bonds_alone": 3.7, "in_the_pure_crystal": 6.6}, "6 THz": {"by_the_defects": 76, "by_their_mass_alone": 150, "by_their_bonds_alone": 48, "in_the_pure_crystal": 22}, "8 THz": {"by_the_defects": 170, "by_their_mass_alone": 63, "by_their_bonds_alone": 190, "in_the_pure_crystal": 30}, "12 THz": {"by_the_defects": 160, "by_their_mass_alone": 80, "by_their_bonds_alone": 150, "in_the_pure_crystal": 100}}}, "lowest_resonance": {"frequency_THz": 3.2}, "the_guest's_neighbours": [{"to": "3 Si", "distance_Å": 2.21, "stretching_constant_eV_per_Å2": 20.3}, {"to": "1 C", "distance_Å": 2.36, "stretching_constant_eV_per_Å2": 4.2}, {"to": "2 C", "distance_Å": 2.39, "stretching_constant_eV_per_Å2": 2.9}, {"to": "1 Si", "distance_Å": 2.6, "stretching_constant_eV_per_Å2": 2.6}], "C's_neighbours_in_the_pure_crystal": [{"to": "4 Si", "distance_Å": 1.89, "stretching_constant_eV_per_Å2": 10.1}], "principal_stiffnesses_against_moving_that_atom_alone_eV_per_Å2": {"Re": [14.6, 35.3, 35.5], "C in the pure crystal": [25.3, 25.3, 25.5]}}, "HSE06": {"mean_conductivity_at_300_K_without_free_carriers_W_per_m_K": {"pure": 454, "1e17 per cm³": 445, "1e18 per cm³": 400, "1e19 per cm³": 273, "1e20 per cm³": 102, "1e21 per cm³": 26.1}, "defects_per_cm3_that_lower_it_by": {"a tenth": 7.7e+17, "half": 1.8e+19}, "with_1e20_defects_per_cm3": {"fall_at_300_K_percent": 78, "added_thermal_resistivity_at_300_K_m_K_per_kW": 7.6, "conductivity_at_300_K_with_part_of_the_scattering_W_per_m_K": {"the change of mass alone": 128, "the change of the bonds alone": 234}, "other_conductivities_W_per_m_K": {"across c, at 300 K": {"pure": 482, "with_defects": 104}, "along c, at 300 K": {"pure": 396, "with_defects": 95.8}, "at 200 K": {"pure": 973, "with_defects": 136}, "at 400 K": {"pure": 287, "with_defects": 85.1}, "at 600 K": {"pure": 165, "with_defects": 66.4}, "with boundaries that limit free paths to 20 nm, at 300 K": {"pure": 33.0, "with_defects": 22.3}, "with boundaries that limit free paths to 100 nm, at 300 K": {"pure": 98.2, "with_defects": 41.5}, "with boundaries that limit free paths to 1000 nm, at 300 K": {"pure": 251, "with_defects": 59.5}}, "below_which_half_of_the_heat_is_carried_by_relaxation_times_at_300_K": {"frequency_THz": {"pure": 5.1}, "free_path_nm": {"pure": 820}}, "mean_scattering_rates_of_phonons_at_300_K_per_ns": {"2 THz": {"by_the_defects": 5.9, "by_their_mass_alone": 4.5, "by_their_bonds_alone": 0.2, "in_the_pure_crystal": 1.8}, "3 THz": {"by_the_defects": 190, "by_their_mass_alone": 56, "by_their_bonds_alone": 1.1, "in_the_pure_crystal": 6.0}, "4 THz": {"by_the_defects": 620, "by_their_mass_alone": 730, "by_their_bonds_alone": 4.0, "in_the_pure_crystal": 5.9}, "6 THz": {"by_the_defects": 84, "by_their_mass_alone": 150, "by_their_bonds_alone": 52, "in_the_pure_crystal": 20}, "8 THz": {"by_the_defects": 170, "by_their_mass_alone": 64, "by_their_bonds_alone": 180, "in_the_pure_crystal": 30}, "12 THz": {"by_the_defects": 160, "by_their_mass_alone": 80, "by_their_bonds_alone": 150, "in_the_pure_crystal": 91}}}, "lowest_resonance": {"frequency_THz": 3.4}, "the_guest's_neighbours": [{"to": "3 Si", "distance_Å": 2.21, "stretching_constant_eV_per_Å2": 20.9}, {"to": "1 C"}, {"to": "2 C", "distance_Å": 2.38, "stretching_constant_eV_per_Å2": 3.2}, {"to": "1 Si", "distance_Å": 2.61, "stretching_constant_eV_per_Å2": 2.4}], "C's_neighbours_in_the_pure_crystal": [{"to": "4 Si", "distance_Å": 1.88, "stretching_constant_eV_per_Å2": 10.6}], "principal_stiffnesses_against_moving_that_atom_alone_eV_per_Å2": {"Re": [16.0, 36.0, 36.0], "C in the pure crystal": [26.1, 26.1, 26.2]}}, "PBEsol": {"mean_conductivity_at_300_K_without_free_carriers_W_per_m_K": {"pure": 415, "1e17 per cm³": 406, "1e18 per cm³": 364, "1e19 per cm³": 248, "1e20 per cm³": 93.9, "1e21 per cm³": 24.5}, "defects_per_cm3_that_lower_it_by": {"a tenth": 7.4e+17, "half": 1.8e+19}, "with_1e20_defects_per_cm3": {"fall_at_300_K_percent": 77, "added_thermal_resistivity_at_300_K_m_K_per_kW": 8.2, "conductivity_at_300_K_with_part_of_the_scattering_W_per_m_K": {"the change of mass alone": 119, "the change of the bonds alone": 211}, "other_conductivities_W_per_m_K": {"across c, at 300 K": {"pure": 440, "with_defects": 96.6}, "along c, at 300 K": {"pure": 363, "with_defects": 88.5}, "at 200 K": {"pure": 888, "with_defects": 126}, "at 400 K": {"pure": 262, "with_defects": 78.3}, "at 600 K": {"pure": 151, "with_defects": 60.7}, "with boundaries that limit free paths to 20 nm, at 300 K": {"pure": 31.6, "with_defects": 21.2}, "with boundaries that limit free paths to 100 nm, at 300 K": {"pure": 92.0, "with_defects": 39.0}, "with boundaries that limit free paths to 1000 nm, at 300 K": {"pure": 230, "with_defects": 55.4}}, "below_which_half_of_the_heat_is_carried_by_relaxation_times_at_300_K": {"frequency_THz": {"pure": 4.9}, "free_path_nm": {"pure": 850}}, "mean_scattering_rates_of_phonons_at_300_K_per_ns": {"2 THz": {"by_the_defects": 7.4, "by_their_bonds_alone": 0.24, "in_the_pure_crystal": 2.2}, "3 THz": {"by_the_defects": 330, "by_their_mass_alone": 79, "by_their_bonds_alone": 1.4, "in_the_pure_crystal": 6.0}, "4 THz": {"by_the_defects": 420, "by_their_mass_alone": 790, "by_their_bonds_alone": 5.3, "in_the_pure_crystal": 5.8}, "6 THz": {"by_the_defects": 84, "by_their_mass_alone": 120, "by_their_bonds_alone": 88, "in_the_pure_crystal": 23}, "8 THz": {"by_the_defects": 170, "by_their_mass_alone": 60, "by_their_bonds_alone": 170, "in_the_pure_crystal": 35}, "12 THz": {"by_the_defects": 160, "by_their_mass_alone": 87, "by_their_bonds_alone": 150, "in_the_pure_crystal": 100}}}, "lowest_resonance": {"frequency_THz": 3.3}, "the_guest's_neighbours": [{"to": "3 Si", "distance_Å": 2.22, "stretching_constant_eV_per_Å2": 19.6}, {"to": "1 C"}, {"to": "2 C", "distance_Å": 2.36, "stretching_constant_eV_per_Å2": 3.4}, {"to": "1 Si", "distance_Å": 2.62, "stretching_constant_eV_per_Å2": 2.0}], "C's_neighbours_in_the_pure_crystal": [{"to": "4 Si", "distance_Å": 1.89, "stretching_constant_eV_per_Å2": 10.2}], "principal_stiffnesses_against_moving_that_atom_alone_eV_per_Å2": {"Re": [14.7, 34.2, 34.2], "C in the pure crystal": [24.3, 24.3, 24.3]}}}, "structure": {"host": {"cell_in_Å": {"r²SCAN": {"a": 3.076, "c": 10.071}, "HSE06": {"a": 3.069, "c": 10.048}, "PBEsol": {"a": 3.079, "c": 10.08}}, "sites_in_r²SCAN": [["Si", "2a", 0.0, 0.0, 0.0], ["Si", "2b", 0.3333, 0.6667, 0.25], ["C", "2a", 0.0, 0.0, 0.1874], ["C", "2b", 0.3333, 0.6667, 0.4381]], "starting_structure": "a calculated one from the Alexandria database"}, "the_guest's_place_in_r²SCAN_as_fractions_of_the_cell": [0.834, 0.669, 0.154], "nearby_atoms_in_r²SCAN_in_Å_from_the_guest_with_x_along_a_and_y_in_the_plane_of_a_and_b": [["Re", 0.0, 0.0, 0.0], ["Si", 1.87, -0.04, 1.18], ["Si", -1.87, -0.04, 1.18], ["Si", 0.0, 1.06, -1.94], ["C", 0.0, -0.89, -2.19], ["C", -1.54, -1.79, 0.34], ["C", 1.56, -1.79, 0.34], ["Si", 0.01, 2.45, 0.88], ["Si", 1.58, -1.79, -1.58], ["Si", -1.57, -1.79, -1.58], ["Si", 0.01, -2.69, 1.01], ["C", -3.19, 0.9, 0.34], ["C", 3.19, 0.9, 0.34], ["C", 1.61, 1.84, -2.29], ["C", -1.61, 1.84, -2.29]]}, "notes": {"on all the methods": ["These values are for this defect alone, spread at random, with no clusters or precipitates. The higher concentrations may be far more than the crystal can dissolve.", "A charged defect comes with free carriers or with other defects that balance its charge, and their own scattering is left out, as is any heat that carriers conduct. For a shallow dopant, the free carriers can scatter more than the dopant does.", "The charge's pull on the ions is included only within the supercell. In 16 tests in r²SCAN, carrying it on to 11 Å by Coulomb's law typically raised the added resistivity by about 10% (from −4 to +21%), so it's probably a little low here, unless other charges screen that pull. The rates at the lowest frequencies typically rose by half, and at most nearly threefold, while some others fell. In 56 more tests it moved the lowest resonance by over 10% in about a tenth, and at most by a factor of two.", "Scattering by the defect's spin, or by its hopping between equivalent distortions, is left out.", "In r²SCAN the guest has moved 0.9 Å off the site of the C that it replaces, so it isn't a plain substitution.", "Spin–orbit coupling is left out.", "In r²SCAN, the added resistivity at 1e20 per cm³ changes by 5.1% without the finest mesh of wavevectors, by relaxation times, and by 0.62% if the second neighbours' own force constants come from the strain alone.", "In the small supercell, one k-point leaves a force of up to 0.25 eV/Å in r²SCAN on the structure that was relaxed with several. So the defect feels its periodic images strongly there, and the other methods' differences from r²SCAN are less sure.", "The pure crystal's own force constants and scattering rates were calculated once beforehand, in 392 core-hours, which the runs below leave out.", "VASP prints its BRMIX warning once in a charged cell's first, rough run, since that starts from neutral atoms' density. That one is harmless."]}, "run_times": ["r²SCAN relaxation in VASP, 4 runs (72 to 256 atoms): 474 to 9,987 s each on 32 vCPUs (AMD EPYC, Intel Xeon).", "r²SCAN relaxation in VASP (72 atoms): 508 s on 16 vCPUs (AMD EPYC).", "r²SCAN force constants in VASP, 3 runs (72 atoms): 4,819 to 9,960 s each on 16 vCPUs (AMD EPYC, Intel Xeon).", "the change in the force constants, and the supercell's stability, 4 runs: 2 to 3 s each on 4 vCPUs (AMD EPYC, Intel Xeon).", "r²SCAN force constants in VASP, 9 runs (256 atoms): 4,143 to 27,926 s each on 32 vCPUs (AMD EPYC, Intel Xeon).", "the T-matrix, and the Boltzmann equation in phono3py, 3 runs: 254 to 377 s each on 16 vCPUs (AMD EPYC, Intel Xeon).", "the scattering's phase shifts, for any resonances, 3 runs: 68 to 79 s each on 16 vCPUs (AMD EPYC).", "HSE06 relaxation in VASP (72 atoms): 4,307 s on 16 vCPUs (Intel Xeon).", "HSE06 single point, with the orbitals' phases, in VASP (72 atoms): 1,756 s on 16 vCPUs (AMD EPYC).", "HSE06 force constants in VASP, 5 runs (72 atoms): 5,158 to 13,137 s each on 16 vCPUs (AMD EPYC, Intel Xeon).", "PBEsol relaxation in VASP (72 atoms): 462 s on 16 vCPUs (Intel Xeon).", "PBEsol force constants in VASP (72 atoms): 4,587 s on 16 vCPUs (Intel Xeon)."]}